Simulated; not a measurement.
{"formula": "C13H12N4O7", "space_group": "P-1", "property": "electric field gradients and quadrupole couplings", "method": {"name": "r²SCAN+rVV10", "program": "dft", "known_error": "In our tests on 74 crystals, 83 quadrupole couplings of various elements lay typically 10% from the measured ones, and within 25% four times in five, though small ones can be far off."}, "notes": ["The gradients are for atoms at rest. Vzz is the tensor's principal value of largest size. A coupling is the size of eQVzz/h, for the isotope's tabulated quadrupole moment Q (Stone, IAEA, INDC(NDS)-0833, 2021). A site's number counts its element's sites in the structure's order.", "Our tests had no ²H, and no ¹⁴N in a molecule. Where water or a CH₃, NH₃ or NH₄ group turns, a measured coupling is an average, and can be far smaller.", "The remaining notes are on the crystal's structure and ground state.", "In a crystal of molecules, the gap in r²SCAN+rVV10 was typically 35 to 45% narrower than by G₀W₀ in our tests."], "caution": "Some of these results are doubtful; see the notes after them.", "structure": {"cell": {"a": 5.727, "b": 7.978, "c": 15.172, "alpha": 86.52, "beta": 85.6, "gamma": 79.99}, "sites": [["C", "2i", 0.0255, 0.242, 0.4205], ["C", "2i", 0.0362, 0.3272, 0.9221], ["C", "2i", 0.0688, 0.2851, 0.5105], ["C", "2i", 0.0648, 0.8434, 0.7478], ["C", "2i", 0.1174, 0.2461, 0.2608], ["C", "2i", 0.1416, 0.7593, 0.1031], ["C", "2i", 0.1564, 0.771, 0.1922], ["C", "2i", 0.1705, 0.2965, 0.3456], ["C", "2i", 0.1527, 0.8493, 0.5889], ["C", "2i", 0.1726, 0.3727, 0.7704], ["C", "2i", 0.1897, 0.3931, 0.8612], ["C", "2i", 0.1975, 0.8902, 0.6733], ["C", "2i", 0.3054, 0.8322, 0.0355], ["H", "2i", 0.0227, 0.7184, 0.3191], ["H", "2i", 0.0546, 0.3392, 0.9919], ["H", "2i", 0.1027, 0.8764, 0.8126], ["H", "2i", 0.2057, 0.9275, -0.0086], ["H", "2i", 0.258, 0.8871, 0.5311], ["H", "2i", 0.2875, 0.8317, 0.22], ["H", "2i", 0.3051, 0.4042, 0.6421], ["H", "2i", 0.3273, 0.4578, 0.8807], ["H", "2i", 0.3112, 0.3927, 0.4517], ["H", "2i", 0.4062, 0.7341, -0.0062], ["H", "2i", 0.431, 0.894, 0.0667], ["H", "2i", 0.4454, 0.4938, 0.7198], ["O", "2i", 0.0493, 0.7576, 0.4237], ["O", "2i", 0.2196, 0.2168, 0.1127], ["O", "2i", 0.2412, 0.3735, 0.5166], ["O", "2i", 0.3334, 0.3809, 0.357], ["O", "2i", 0.4012, 0.3791, 0.182], ["O", "2i", 0.4297, 1.0093, 0.7603], ["O", "2i", 0.5061, 0.965, 0.3823], ["N", "2i", -0.0045, 0.2947, 0.7479], ["N", "2i", 0.2542, 0.2835, 0.1805], ["N", "2i", 0.3206, 0.4246, 0.7065], ["N", "2i", 0.3852, 0.984, 0.6841]], "relaxed_in": "r²SCAN+rVV10", "starting_structure": "a measured one from the Crystallography Open Database"}, "values": {"sites": {"C1": {"Vzz_1e21_V_per_m2": 1.12, "asymmetry": 0.97}, "C2": {"Vzz_1e21_V_per_m2": 4.08, "asymmetry": 0.07}, "C3": {"Vzz_1e21_V_per_m2": 3.44, "asymmetry": 0.79}, "C4": {"Vzz_1e21_V_per_m2": 3.93, "asymmetry": 0.22}, "C5": {"Vzz_1e21_V_per_m2": 2.78, "asymmetry": 0.5}, "C6": {"Vzz_1e21_V_per_m2": 2.28, "asymmetry": 0.14}, "C7": {"Vzz_1e21_V_per_m2": -3.28, "asymmetry": 0.52}, "C8": {"Vzz_1e21_V_per_m2": 3.29, "asymmetry": 0.48}, "C9": {"Vzz_1e21_V_per_m2": 4.24, "asymmetry": 0.22}, "C10": {"Vzz_1e21_V_per_m2": -2.63, "asymmetry": 0.8}, "C11": {"Vzz_1e21_V_per_m2": 1.93, "asymmetry": 0.68}, "C12": {"Vzz_1e21_V_per_m2": 2.66, "asymmetry": 0.75}, "C13": {"Vzz_1e21_V_per_m2": 1.0, "asymmetry": 0.37}, "H1": {"Vzz_1e21_V_per_m2": 2.24, "asymmetry": 0.23, "isotope": "2H", "quadrupole_coupling_size_MHz": 0.154, "highest_NQR_line_MHz": 0.125}, "H2": {"Vzz_1e21_V_per_m2": 2.76, "asymmetry": 0.05, "isotope": "2H", "quadrupole_coupling_size_MHz": 0.191, "highest_NQR_line_MHz": 0.145}, "H3": {"Vzz_1e21_V_per_m2": 2.85, "asymmetry": 0.02, "isotope": "2H", "quadrupole_coupling_size_MHz": 0.197, "highest_NQR_line_MHz": 0.148}, "H4": {"Vzz_1e21_V_per_m2": 2.78, "asymmetry": 0.04, "isotope": "2H", "quadrupole_coupling_size_MHz": 0.192, "highest_NQR_line_MHz": 0.146}, "H5": {"Vzz_1e21_V_per_m2": 2.76, "asymmetry": 0.01, "isotope": "2H", "quadrupole_coupling_size_MHz": 0.191, "highest_NQR_line_MHz": 0.143}, "H6": {"Vzz_1e21_V_per_m2": 2.65, "asymmetry": 0.09, "isotope": "2H", "quadrupole_coupling_size_MHz": 0.183, "highest_NQR_line_MHz": 0.141}, "H7": {"Vzz_1e21_V_per_m2": 3.35, "asymmetry": 0.2, "isotope": "2H", "quadrupole_coupling_size_MHz": 0.231, "highest_NQR_line_MHz": 0.185}, "H8": {"Vzz_1e21_V_per_m2": 2.82, "asymmetry": 0.08, "isotope": "2H", "quadrupole_coupling_size_MHz": 0.195, "highest_NQR_line_MHz": 0.15}, "H9": {"Vzz_1e21_V_per_m2": 1.48, "asymmetry": 0.33, "isotope": "2H", "quadrupole_coupling_size_MHz": 0.102, "highest_NQR_line_MHz": 0.085}, "H10": {"Vzz_1e21_V_per_m2": 2.76, "asymmetry": 0.02, "isotope": "2H", "quadrupole_coupling_size_MHz": 0.191, "highest_NQR_line_MHz": 0.144}, "H11": {"Vzz_1e21_V_per_m2": 2.81, "asymmetry": 0.05, "isotope": "2H", "quadrupole_coupling_size_MHz": 0.194, "highest_NQR_line_MHz": 0.148}, "H12": {"Vzz_1e21_V_per_m2": 3.3, "asymmetry": 0.16, "isotope": "2H", "quadrupole_coupling_size_MHz": 0.228, "highest_NQR_line_MHz": 0.181}, "O1": {"Vzz_1e21_V_per_m2": -13.1, "asymmetry": 0.34, "isotope": "17O", "quadrupole_coupling_size_MHz": 8.13, "highest_NQR_line_MHz": 2.39}, "O2": {"Vzz_1e21_V_per_m2": -21.5, "asymmetry": 0.77, "isotope": "17O", "quadrupole_coupling_size_MHz": 13.3, "highest_NQR_line_MHz": 3.65}, "O3": {"Vzz_1e21_V_per_m2": 11.3, "asymmetry": 0.2, "isotope": "17O", "quadrupole_coupling_size_MHz": 6.97, "highest_NQR_line_MHz": 2.07}, "O4": {"Vzz_1e21_V_per_m2": -12.6, "asymmetry": 0.73, "isotope": "17O", "quadrupole_coupling_size_MHz": 7.81, "highest_NQR_line_MHz": 2.16}, "O5": {"Vzz_1e21_V_per_m2": -22.3, "asymmetry": 0.72, "isotope": "17O", "quadrupole_coupling_size_MHz": 13.8, "highest_NQR_line_MHz": 3.82}, "O6": {"Vzz_1e21_V_per_m2": -21.4, "asymmetry": 0.81, "isotope": "17O", "quadrupole_coupling_size_MHz": 13.3, "highest_NQR_line_MHz": 3.62}, "O7": {"Vzz_1e21_V_per_m2": -22.4, "asymmetry": 0.67, "isotope": "17O", "quadrupole_coupling_size_MHz": 13.8, "highest_NQR_line_MHz": 3.87}, "N1": {"Vzz_1e21_V_per_m2": 3.71, "asymmetry": 0.92, "Vzz_axis": "at 85° to the line to its nearest atom, an H", "isotope": "14N", "quadrupole_coupling_size_MHz": 1.83, "highest_NQR_line_MHz": 1.8}, "N2": {"Vzz_1e21_V_per_m2": -2.05, "asymmetry": 0.34, "Vzz_axis": "at 60° to its shortest bond (to O)", "isotope": "14N", "quadrupole_coupling_size_MHz": 1.01, "highest_NQR_line_MHz": 0.844}, "N3": {"Vzz_1e21_V_per_m2": -7.61, "asymmetry": 0.39, "Vzz_axis": "at 88° to the line to its nearest atom, an H", "isotope": "14N", "quadrupole_coupling_size_MHz": 3.76, "highest_NQR_line_MHz": 3.18}, "N4": {"Vzz_1e21_V_per_m2": -2.24, "asymmetry": 0.3, "Vzz_axis": "at 60° to its shortest bond (to O)", "isotope": "14N", "quadrupole_coupling_size_MHz": 1.11, "highest_NQR_line_MHz": 0.914}}}, "ground_state": {"method": "r²SCAN+rVV10", "program": "dft", "energy_above_hull_meV_per_atom": 355, "magnetic_order": "none"}, "notes_on_the_results": {"notes": ["By Löwdin's projections, N1's p orbital along the axis of Vzz holds 1.18 electrons, and the two across it 1.40 each on average; N3's p orbital along the axis of Vzz holds 1.66 electrons, and the two across it 1.29 each on average; N4's p orbital along the axis of Vzz holds 1.13 electrons, and the two across it 1.07 each on average. These counts move charge from anions to cations, so they compare only between sites with like neighbours, and to about 0.03 electron. In our tests such counts followed large changes of a gradient, but not always those of about 10%.", "Where the asymmetry is near 1, Vzz's sign and axis say little."]}, "run_times": {"this_property": ["r²SCAN+rVV10 single point with electric field gradients (72 atoms, 72 k-points): 33 s on 16 vCPUs (AMD EPYC).", "r²SCAN+rVV10 single point (72 atoms, 72 k-points): 96 s on 16 vCPUs (Intel Xeon).", "Together these used 34 vCPU-minutes."]}}